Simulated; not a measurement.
{"material": "amorphous Ti₃₀Ga₂₉Ge₂₁Si₂₀ oxide", "nominal_atomic_percent": {"Ga": 10.16, "Ge": 7.36, "O": 64.97, "Si": 7.01, "Ti": 10.51}, "how_its_cells_were_made": "The learned potential PET-MAD-S 1.6 cooled 6 melts of about 99 atoms (starting temperature 3400 to 3700 K) at 75 to 82 K/ps, with its pressure corrected to DFT's, to 45% of their starting temperature, and then to 300 K in a few ps. VASP, in r²SCAN+rVV10 without spin, then relaxed each glass's atoms and volume at 0 K. Springs kept the hot anions from pairing. So fast a quench leaves more disorder than a real glass has, and the composition may really crystallise or unmix.", "cell": "Number 2 of 6. One cell's values scatter about the glass's.", "atoms_in_the_cell": {"Ga": 10, "Ge": 7, "O": 65, "Si": 7, "Ti": 11}, "structure": {"method": "A learned potential's quench, last relaxed in r²SCAN+rVV10 by our DFT code.", "cubic_cell_side_angstrom": 10.93, "positions_angstrom": {"Ga": [[10.66, 6.42, 3.91], [3.44, 1.81, 4.62], [8.23, 1.96, 9.76], [1.48, 8.53, 5.66], [9.55, 7.96, 1.4], [1.64, 7.77, 2.33], [0.58, 2.2, 10.84], [3.69, 8.06, 0.06], [10.87, 2.03, 7.89], [0.26, 9.89, 8.59]], "Ge": [[5.86, 7.3, 4.33], [6.88, 6.2, 6.98], [8.2, 9.67, 9.78], [1.61, 4.69, 1.57], [5.81, 3.6, 0.24], [3.35, 2.9, 9.33], [9.77, 2.74, 2.89]], "O": [[4.19, 3.01, 10.87], [1.58, 9.7, 1.95], [9.39, 9.62, 8.56], [1.06, 5.87, 2.74], [5.66, 1.62, 2.23], [1.13, 0.62, 8.21], [1.64, 2.91, 9.52], [0.2, 3.52, 6.92], [3.27, 7.17, 9.28], [3.78, 4.41, 8.53], [9.88, 0.98, 6.72], [4.69, 10.41, 7.04], [1.67, 5.49, 10.92], [2.58, 1.51, 6.18], [0.82, 7.98, 4.03], [8.02, 6.42, 8.27], [3.2, 4.35, 2.13], [3.26, 7.42, 1.67], [0.1, 9.5, 6.48], [9.22, 6.68, 2.76], [3.86, 1.38, 8.54], [0.05, 0.1, 4.34], [5.9, 4.46, 1.78], [8.74, 3.65, 5.75], [0.76, 7.24, 9.07], [8.43, 3.75, 9.22], [0.31, 7.52, 0.81], [10.31, 1.22, 2.12], [10.79, 3.32, 4.18], [8.1, 0.18, 10.85], [3.12, 9.73, 10.71], [0.42, 9.84, 10.42], [6.0, 9.42, 1.02], [7.18, 10.64, 2.9], [2.81, 9.84, 5.5], [6.12, 4.79, 9.88], [6.63, 9.54, 9.01], [9.97, 5.74, 10.33], [7.64, 6.01, 0.66], [4.31, 3.35, 4.39], [8.39, 1.77, 3.54], [10.12, 1.82, 9.65], [1.59, 0.88, 0.73], [2.09, 9.3, 8.18], [4.76, 0.42, 4.55], [8.28, 8.32, 0.06], [8.89, 4.0, 2.07], [8.78, 10.17, 5.02], [5.35, 6.71, 7.69], [6.96, 4.65, 4.02], [2.29, 1.44, 3.29], [10.45, 5.61, 5.46], [2.11, 7.18, 6.72], [5.26, 7.1, 10.7], [4.55, 6.17, 4.22], [9.68, 9.51, 2.27], [7.15, 7.09, 5.51], [7.07, 2.38, 0.27], [7.04, 1.29, 8.48], [5.33, 0.47, 10.46], [0.48, 3.37, 1.37], [6.58, 7.18, 2.71], [5.23, 8.85, 4.75], [6.49, 4.55, 6.62], [6.54, 2.28, 5.27]], "Si": [[7.18, 3.74, 5.4], [2.11, 7.67, 8.25], [10.15, 10.68, 5.76], [1.7, 10.23, 0.34], [0.45, 6.46, 10.46], [10.31, 4.01, 5.63], [4.43, 10.02, 5.46]], "Ti": [[6.46, 1.22, 3.75], [8.25, 5.36, 9.76], [4.61, 4.62, 3.23], [4.71, 5.85, 9.1], [9.0, 10.78, 3.29], [7.75, 5.34, 2.39], [6.39, 0.39, 0.92], [2.76, 0.28, 7.4], [1.01, 0.43, 2.76], [6.55, 7.75, 0.88], [5.71, 0.19, 8.67]]}}, "density": {"method": "The volume that VASP's r²SCAN+rVV10 gave after the learned potential's quench.", "known_error": "It was 4% from the measured density (root mean square) in 45 oxide glasses and dense films.", "g_per_cm3": 3.78}, "thermal_conductivity": {"method": "Calculated by the harmonic theory of Allen and Feldman, in r²SCAN+rVV10 without spin, by our plane-wave PAW DFT code. That relaxed the cell's atoms again at its volume, to 0.003 eV/Å, and found its force constants by perturbation theory, at 500 eV and Γ. They were interpolated to 4×4×4 wavevectors, with the long-ranged forces of the Born charges. A mode's diffusivity sums its couplings to the others by the heat flux, and we gave that sum's delta function a Gaussian's standard deviation of 1.2 meV, which is four spacings of the lower half of the modes. The modes have Bose–Einstein statistics, and the structure is frozen at every temperature. Anharmonicity, the long free paths of sound waves, any electrons' heat and a film's interfaces are left out.", "known_error": "It usually reads low, and it failed its check on films. For about 55 bulk oxide glasses at room temperature, it gave a median 0.8 of the measured value, and 0.65 to 1.1 for eight in ten. About a quarter of those were measured as diffusivities, which we multiplied by our own heat capacities. For 19 oxide and nitride films the median was 0.8 too, but that range was 0.5 to 1.6, and it predicted the changes between one laboratory's films no better than assuming none. In–Zn and In–Ga–Zn oxides read 0.45 to 0.75, and no oxide of Hf or Zr could be checked. Other temperatures are nearly unchecked, and the cold values can be much lower still, as Si₃N₄'s was at 100 K.", "at_300_k_w_per_m_k": 0.719, "along_x_y_and_z_at_300_k_w_per_m_k": [0.698, 0.737, 0.721], "by_temperature_w_per_m_k": {"100 K": 0.388, "150 K": 0.52, "200 K": 0.609, "250 K": 0.672, "300 K": 0.719, "400 K": 0.781, "500 K": 0.818, "600 K": 0.842}}, "dielectric_response": {"method": "Perturbation theory in r²SCAN+rVV10 by our DFT code, on a shifted 2×2×2 mesh, with the ions' part from the harmonic modes at Γ. One soft mode can dominate that part in a cell.", "known_error": "These weren't themselves checked against measurements. In 356 oxide cells both constants were a median 2% above those of a method in VASP, whose static constant erred by about 25% against measured oxides. That one was 1.6 to 1.8 times too high for five of nine films with much La or Zr, and only 0.4 to 0.6 of the four highest measured constants, those of Nb₂O₅, SrTa₂O₆, LaLuO₃ and a bismuth borate.", "electronic_dielectric_constant": 3.37, "static_dielectric_constant": 9.8, "mean_born_charges_e": {"Ga": 3.05, "Ge": 3.58, "O": -1.94, "Si": 3.45, "Ti": 4.23}}, "run_times": ["r²SCAN+rVV10 relaxation, perturbation theory with a field and Allen–Feldman sums in our DFT code (100 atoms): 408 s on 16 vCPUs (AMD EPYC)."]}